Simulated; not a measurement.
{"material": "amorphous Si₆₅N₂₄H₁₁ at 2.355 g/cm³", "family": "covalent amorphous films", "design": {"base": "Si", "second": "N", "second_percent": 24, "third": "H", "third_percent": 11, "fourth": null, "fourth_percent": 0, "packing": 94}, "nominal_atomic_percent": {"H": 11.0, "N": 24.0, "Si": 65.0}, "method": "One cell of this glass, which learned potentials quenched from the melt and DFT then relaxed. One cell's values scatter about the glass's. Springs hindered gas molecules from forming while it was hot, and where there is Si they also hinder any O from bonding to C or H. The density is an input. So fast a quench leaves far more dangling bonds than a real film has, and the composition may really crystallise or unmix. VASP then calculated the cells in r²SCAN+rVV10 at one k-point, without spin. A cell counts as relaxed if no force is over 0.15 eV/Å. A learned potential proposes how the ions follow a strain or a field, and directions in which it slides are pinned. That can leave one cell's modulus a fifth too high. The moduli are Voigt's averages, an upper bound. Neighbours are counted within 0.4 Å of the sum of their covalent radii but not across four-membered rings, and their means are over the atoms other than hydrogen. The mean bond length averages each kind of bond's median, and leaves out bonds to hydrogen. The formation energy is from the elements' crystals and molecules, whose runs had their own cutoff and k-meshes, with no correction. The electrons' responses are plain r²SCAN's. The spectrum is of independent electrons on a finer mesh, with the empty bands raised by HSE06's shift. The index is at 633 nm, from ε∞ in a finite field, with that spectrum's dispersion. A defect's absorption can pull a cell's index below √ε∞.", "check_against_measurements": {"summary": "Against measurements on deposited films, at their measured densities, this method's mean error, and its root-mean-square error in a change, were: Young's modulus 15% high and 31% (9 cases, and 4 with no value); index 31% high and 76% (10 cases, and 7 with no value); dielectric constant κ 4% low and 23% (13 cases, and 1 with no value). Over amorphous materials of all sorts, they were 1% high and 2% for 50 bond lengths, and 1% high and 13% for 53 coordination numbers. The index did no better than predicting no change. No formation energy or thermal conductivity was compared.", "properties": {"Young's modulus": {"bar": "missed, with an error in a change of 31%, against a bar of 22% and 143% for predicting no change", "least_change_taken_as_resolved": "37%"}, "dielectric constant κ": {"bar": "missed, with an error in a change of 23%, against a bar of 15% and 40% for predicting no change", "least_change_taken_as_resolved": "27%"}, "mean bond length": {"bar": "missed, with an error in a change of 2.7% among films, against a bar of 2% and 22% for predicting no change", "least_change_taken_as_resolved": "4%"}, "mean coordination number": {"bar": "missed, with an error in a change of 13% (15% among films), against a bar of 10% and 69% for predicting no change", "least_change_taken_as_resolved": "17%"}}, "failed": {"refractive index": "an error in a change of 76%, against a bar of 3.5% and 18% for predicting no change"}}, "atoms_in_the_cell": {"H": 12, "N": 26, "Si": 70}, "density_g_per_cm3": 2.355, "youngs_modulus_gpa": 130.864, "mean_coordination": 3.708, "mean_bond_length_angstrom": 2.102, "formation_energy_ev_per_atom": -0.28, "pressure_gpa": -1.227, "bulk_modulus_gpa": 85.145, "shear_modulus_gpa": 52.605, "hse06_gap_between_levels_at_gamma_ev": 0.314, "failures": ["It gave no response to a field. Its gap in r²SCAN is under 0.25 eV, which is too narrow for a finite field."], "structure_from_the_learned_potential": {"cubic_cell_side_angstrom": 11.82, "positions_angstrom": {"H": [[3.944, 3.362, 11.133], [2.119, 7.51, 9.028], [5.7, 3.985, 1.396], [2.72, 4.85, 0.475], [3.555, 6.965, 2.705], [5.809, 7.013, 2.225], [6.086, 5.827, 3.605], [4.462, 7.986, 3.913], [3.918, 2.118, 0.746], [11.134, 11.018, 9.785], [5.948, 9.205, 7.483], [1.125, 3.17, 6.352]], "N": [[11.44, 6.909, 8.639], [5.541, 7.821, 1.673], [8.258, 3.441, 1.215], [3.064, 6.87, 1.815], [0.678, 9.516, 8.253], [5.915, 6.945, 9.347], [0.734, 7.96, 3.119], [1.865, 10.732, 10.494], [1.175, 9.985, 1.253], [0.102, 7.721, 5.999], [9.845, 6.684, 10.948], [4.319, 0.04, 11.121], [3.524, 9.001, 11.764], [8.67, 6.278, 1.554], [6.03, 10.282, 0.716], [7.387, 8.058, 11.455], [5.471, 9.621, 9.834], [0.746, 2.227, 6.323], [6.963, 5.326, 11.363], [10.632, 8.282, 1.299], [0.546, 8.347, 10.889], [1.097, 0.701, 8.639], [6.201, 2.453, 11.254], [8.11, 8.907, 2.276], [0.56, 6.203, 0.7], [9.926, 7.246, 3.909]], "Si": [[1.777, 4.14, 9.537], [11.245, 7.336, 0.007], [2.197, 1.788, 9.465], [6.986, 4.108, 7.973], [11.783, 9.239, 2.197], [4.726, 0.093, 7.251], [9.8, 2.18, 5.385], [4.314, 2.17, 8.332], [6.74, 8.405, 9.85], [10.506, 1.498, 3.202], [11.733, 1.576, 7.724], [0.76, 8.062, 9.206], [3.899, 11.164, 3.292], [9.824, 6.794, 9.208], [2.805, 4.718, 5.401], [0.998, 1.458, 2.76], [8.766, 4.688, 2.328], [9.205, 4.655, 8.329], [6.826, 9.608, 5.225], [8.224, 6.528, 11.719], [1.331, 4.799, 11.789], [7.576, 7.755, 6.52], [11.645, 7.185, 4.364], [8.645, 11.086, 7.992], [3.835, 6.426, 6.71], [1.385, 1.131, 5.124], [7.561, 1.527, 5.094], [6.78, 3.798, 0.383], [0.882, 5.104, 3.935], [4.78, 9.788, 8.212], [4.545, 9.285, 4.617], [10.243, 2.706, 9.24], [6.502, 3.476, 5.715], [9.348, 7.685, 2.306], [4.175, 7.511, 0.655], [6.831, 8.81, 1.117], [10.6, 10.794, 3.492], [7.524, 0.526, 2.974], [2.028, 11.453, 1.746], [1.791, 9.395, 11.573], [0.093, 10.994, 5.37], [1.983, 5.262, 7.508], [1.414, 6.604, 2.194], [10.737, 1.924, 11.413], [8.848, 1.783, 1.47], [5.701, 11.635, 1.842], [6.018, 6.276, 7.733], [4.242, 2.941, 5.941], [5.085, 1.332, 0.236], [4.8, 10.201, 11.299], [8.523, 1.006, 9.58], [8.313, 10.177, 3.476], [2.599, 0.302, 11.267], [10.292, 0.202, 6.661], [11.82, 6.29, 7.039], [9.345, 0.109, 11.674], [0.691, 10.953, 9.251], [8.876, 6.411, 5.1], [3.677, 0.749, 5.222], [3.333, 8.715, 6.602], [0.375, 2.988, 1.062], [8.546, 8.702, 8.419], [10.127, 4.717, 6.211], [5.388, 6.013, 10.731], [6.469, 2.276, 9.503], [6.913, 11.58, 6.499], [7.258, 5.048, 4.118], [4.082, 4.173, 9.903], [0.972, 9.172, 6.552], [10.99, 3.886, 2.831]]}}, "structure_relaxed_by_dft": {"cubic_cell_side_angstrom": 11.82, "positions_angstrom": {"H": [[3.935, 3.417, 11.187], [2.143, 7.476, 9.079], [5.72, 3.941, 1.409], [2.751, 4.892, 0.456], [3.513, 7.162, 2.694], [5.777, 7.04, 2.247], [6.102, 5.806, 3.548], [4.448, 7.959, 3.903], [3.94, 2.127, 0.752], [11.103, 10.992, 9.738], [5.924, 9.138, 7.477], [1.204, 3.154, 6.419]], "N": [[11.451, 6.904, 8.638], [5.53, 7.847, 1.675], [8.281, 3.433, 1.189], [3.053, 6.928, 1.808], [0.702, 9.494, 8.26], [5.937, 6.94, 9.339], [0.73, 7.965, 3.124], [1.826, 10.748, 10.514], [1.17, 9.991, 1.268], [0.096, 7.707, 6.001], [9.836, 6.698, 10.946], [4.322, 0.048, 11.112], [3.523, 9.027, 11.754], [8.676, 6.269, 1.555], [6.037, 10.288, 0.703], [7.377, 8.055, 11.454], [5.472, 9.621, 9.82], [0.76, 2.234, 6.344], [6.949, 5.322, 11.368], [10.629, 8.284, 1.309], [0.535, 8.353, 10.903], [1.089, 0.704, 8.665], [6.217, 2.442, 11.222], [8.099, 8.895, 2.283], [0.551, 6.204, 0.701], [9.926, 7.246, 3.914]], "Si": [[1.775, 4.133, 9.546], [11.238, 7.339, 0.014], [2.224, 1.785, 9.468], [6.972, 4.114, 7.96], [11.775, 9.246, 2.206], [4.681, 0.056, 7.267], [9.775, 2.167, 5.378], [4.343, 2.145, 8.347], [6.741, 8.406, 9.844], [10.504, 1.447, 3.211], [11.744, 1.595, 7.745], [0.783, 8.043, 9.228], [3.9, 11.163, 3.272], [9.825, 6.821, 9.204], [2.785, 4.681, 5.412], [0.99, 1.464, 2.763], [8.774, 4.68, 2.317], [9.178, 4.686, 8.342], [6.811, 9.598, 5.228], [8.215, 6.522, 11.718], [1.354, 4.813, 11.788], [7.577, 7.752, 6.52], [11.645, 7.168, 4.365], [8.627, 11.1, 7.988], [3.823, 6.428, 6.692], [1.391, 1.139, 5.131], [7.529, 1.513, 5.094], [6.78, 3.784, 0.367], [0.9, 5.092, 3.927], [4.77, 9.748, 8.197], [4.538, 9.27, 4.594], [10.252, 2.745, 9.23], [6.49, 3.475, 5.704], [9.346, 7.681, 2.309], [4.18, 7.522, 0.631], [6.827, 8.811, 1.113], [10.581, 10.775, 3.522], [7.539, 0.519, 2.96], [2.032, 11.452, 1.761], [1.787, 9.405, 11.584], [0.08, 11.005, 5.396], [2.008, 5.255, 7.529], [1.416, 6.609, 2.193], [10.78, 1.933, 11.394], [8.88, 1.776, 1.48], [5.706, 11.629, 1.834], [6.01, 6.274, 7.717], [4.235, 2.902, 5.957], [5.095, 1.336, 0.223], [4.801, 10.21, 11.283], [8.538, 1.036, 9.564], [8.295, 10.17, 3.482], [2.597, 0.303, 11.281], [10.298, 0.219, 6.692], [0.028, 6.271, 7.045], [9.392, 0.143, 11.639], [0.678, 10.943, 9.247], [8.863, 6.409, 5.103], [3.672, 0.719, 5.218], [3.32, 8.715, 6.584], [0.407, 3.014, 1.069], [8.544, 8.724, 8.412], [10.125, 4.713, 6.222], [5.367, 6.015, 10.722], [6.475, 2.266, 9.456], [6.865, 11.568, 6.499], [7.264, 5.046, 4.107], [4.095, 4.175, 9.913], [0.967, 9.161, 6.551], [10.991, 3.877, 2.834]]}}, "run_times": ["melt and quenches on learned NEPs in LAMMPS, and an anneal on PET-MAD-S 1.6, 6 runs (108 to 109 atoms): 5,968 to 6,188 s each on 4 vCPUs (AMD EPYC).", "r²SCAN+rVV10 relaxation in VASP, 6 runs (108 to 109 atoms): 316 to 1,201 s each on 16 vCPUs (AMD EPYC, Intel Xeon).", "r²SCAN response to a field in VASP, with no result, 3 runs: 60 to 137 s each on 16 vCPUs (AMD EPYC, Intel Xeon).", "r²SCAN+rVV10 elastic constants in VASP, 6 runs (108 to 109 atoms): 808 to 2,076 s each on 16 vCPUs (AMD EPYC, Intel Xeon).", "HSE06 levels in VASP, 4 runs (108 to 109 atoms): 119 to 816 s each on 16 vCPUs (AMD EPYC, Intel Xeon).", "r²SCAN optical spectrum in VASP, 4 runs (108 to 109 atoms): 570 to 617 s each on 16 vCPUs (AMD EPYC, Intel Xeon).", "r²SCAN response to a field in VASP (109 atoms): 3,581 s on 16 vCPUs (AMD EPYC).", "r²SCAN+rVV10 force constants in VASP (109 atoms): 905 s on 16 vCPUs (AMD EPYC)."]}